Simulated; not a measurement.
{"formula": "YAuSi", "space_group": "Immm", "property": "Mössbauer parameters", "of": {"nucleus": "197Au"}, "method": {"name": "r²SCAN", "program": "dft", "known_error": "Those of linear gold(I) were 11 to 38% too small, and those of square-planar gold(III) up to 1.9 mm/s off, most of all where the measured one is near zero."}, "notes": ["Spin–orbit coupling is left out, which can move the gradients at and beside Au. In our tests it moved some heavy elements' by next to nothing, and Bi's in Bi₂Se₃ by over half.", "The line was fitted to shifts from −1.47 to +2.45 mm/s, so one outside that range may be further off."], "caution": "The crystal's structure or ground state is in some doubt; see the notes after the results.", "structure": {"cell": {"a": 4.252, "b": 7.463, "c": 7.792}, "sites": [["Y", "4i", 0, 0, 0.2615], ["Au", "4g", 0, 0.3156, 0], ["Si", "4h", 0, 0.3435, 0.5]], "relaxed_in": "r²SCAN", "starting_structure": "a calculated one from the Alexandria database"}, "values": {"sites": {"Au": {"isomer_shift_mm_per_s": null, "quadrupole_splitting_mm_per_s": 4.46, "Vzz_1e21_V_per_m2": 42.1, "asymmetry": 0.0, "Vzz_axis": "along c"}}}, "ground_state": {"method": "r²SCAN", "program": "dft", "energy_above_hull_meV_per_atom": 28, "magnetic_order": "none"}, "notes_on_the_results": {"notes": ["The parameters are for atoms at rest. Velocities are for the γ ray of 77.3 keV. The splitting has the sign of eQVzz, for the ground level's tabulated quadrupole moment Q of +547 mb (Stone, IAEA, INDC(NDS)-0833, 2021).", "At Au the isomer shift comes out as +4.59 mm/s.", "By Löwdin's projections in the DFT code, Au's d orbitals hold 9.55 electrons, and dxy + dx²−y² − (dxz + dyz)/2 − dz² is −0.07, with z along the axis of Vzz. These counts move charge from anions to cations, so they compare only between sites with like neighbours, and to about 0.03 electron. A positive imbalance makes Vzz more positive, but uneven p orbitals, which aren't counted, often outweigh it.", "The isomer shift is against a source in Pt, from the density at the nucleus by a straight line that is fitted to the measured shifts of 12 sites. It misses those by nearly a fifth of their range, so the shift isn't given as a value.", "The remaining notes are on the crystal's structure and ground state.", "The crystal lies 28 meV per atom above another structure of this formula, a measured one (COD 1510299) in space group P6_3mc."]}, "run_times": {"this_property": ["r²SCAN single point with electric field gradients (6 atoms, 3,600 k-points): 2.1 min on 4 vCPUs (Intel Xeon).", "r²SCAN single point with electric field gradients on a coarser k-mesh as a check (6 atoms, 1,600 k-points): 62 s on 4 vCPUs (Intel Xeon).", "r²SCAN single point (6 atoms, 768 k-points): 14 s on 4 vCPUs (Intel Xeon).", "Together these used 13 vCPU-minutes."]}}